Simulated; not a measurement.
{"fragment": "Ru(EtCp)", "formula": "RuC7H9", "covered_by": "O*, 16 in the cell, or 11.8 a nm²", "abbreviations": {"EtCp": "ethylcyclopentadienyl, C7H9"}, "face": "Ru(10-15)", "about": "Part of a network of reactions for the thermal atomic layer deposition of Ru on itself. The slab was cut from the crystal at rev-vdW-DF2's lattice (a = 2.711, c = 4.276 Å), and is 7.2 Å thick, with its lowest 50% of atoms held. It has narrow (0001) terraces, between steps of both close-packed sorts. In rev-vdW-DF2's tests of this slab with Cl, CO and an adatom, a finer k-mesh than the energies' moved an energy of adsorption by up to 0.01 eV (0.6%), a wider cell (where the site was the same) by 0.01 eV (0.6%), and more held layers by 0.13 eV (7.0%), where the percentages are of those energies' mean size.", "method": "Plane-wave PAW DFT in our DFT code. rev-vdW-DF2 made the structures and vibrations, from starts that learned potentials proposed, and r²SCAN+rVV10, optB88-vdW and RPBE are single points on those structures. optB88-vdW is close kin to rev-vdW-DF2, so their agreement shows little. RPBE has no dispersion, so it binds large fragments too weakly, to the slab and to each other. A star marks what is adsorbed. Energies are electronic, with no zero-point energy unless they say so. PET-MAD ran with D3 dispersion. The slab is Ru80, with its lowest 40 atoms held, in a cell of 1.35 nm² by 27.5 Å, with a dipole correction. Its k-mesh is 2×2 shifted for structures and 3×3 for energies, which are extrapolated from a Gaussian smearing of 0.2 eV. Each energy had a search for lower electronic states. rev-vdW-DF2's also tested for a magnet, and the other methods have spin only where it found one. In a bond or a structure the slab's atoms are marked (s) and the layer's (l), and z is from the slab's highest atom under the layer alone. Atoms count as bonded within 1.22 times the sum of their covalent radii plus 0.1 Å, and hollows of different stacking aren't told apart. Wavenumbers are with the slab held still, so by the reduced mass the stretch of a bond to one of its atoms is too low, by up to about half where that atom is much the lighter. The layer is held still too, so the stretch of a heavy atom's bond to one of its light atoms can be several times too low. The layer's copies are spectators, and whatever the equation names is added to them. Every structure has that same count, which stay whole on the slab but are arranged anew, and its energy is taken against the layer alone, as its own search arranged it, which needn't be the lowest way. What is added can squeeze the spectators into the rest of a small cell, which can cost more than on a wide face at this coverage. Only a metal atom that is added, bare or in a complex, may bond to spectators, and not if one of its ligands is their like. Any other bond to one counts as another species, and so as another step. Whether such a layer would form, or last at a process's temperature, isn't tested here.", "the_layer_alone_in_rev-vdW-DF2": {"copies_by_their_bonds": {"O to 3 Ru": 12, "O to 2 Ru": 4}}, "known_errors": ["Against 9 binding energies of H, O and small molecules on Ru, Rh and Ir, derived from measurements, the mean absolute error was 0.33 eV (29% of the mean size) in rev-vdW-DF2, 0.49 (43%) in r²SCAN+rVV10, 0.33 (29%) in optB88-vdW and 0.29 (25%) in RPBE. In rev-vdW-DF2, all of them were too strong. RPBE's error is mostly that of NH₃ and two alkanes, which it binds too weakly or not at all. In rev-vdW-DF2, 7 differences between them of over 0.2 eV (0.61 on average) were 25% off, and 100% had the right sign. So rev-vdW-DF2 missed our pass mark (0.2 eV and 25%, with differences under 50% off and 85% right in sign). Trends between faces are barely tested. No measured case had a halogen, a precursor or a large ligand, or was on Mo or a compound.", "In all 26 whole reactions that were checked against tabulated enthalpies (of metal halides, carbonyls and RuO₄), all four methods put the way from the gaseous precursor to the film too far uphill, by a mean 1.6 to 1.9 eV a molecule (47% to 57% of the mean size). Their spread doesn't show this error, and how it's shared among the steps is unknown.", "That check is of clean faces. Among spectators only two values were checked, water's binding among O on Ru and CO's barrier to burning among O on Rh (with 0.44 of a layer, against the measured 0.5), and the mean absolute error was 0.18 eV (20% of the mean size) in rev-vdW-DF2, 0.33 (37%) in r²SCAN+rVV10, 0.18 (21%) in optB88-vdW and 0.27 (30%) in RPBE. These are too few for a pass.", "A lower arrangement may exist. A fragment that is no step's reactant has seldom had such a start.", "Of 161 random states and tops on covered faces, a search twice as long from another seed found one lower by over 0.1 eV for 29 (18%), by 1.12 eV at most, and only a higher one for 25. It found one for 1 of the 2 that had none.", "In 14 random cases with no spin in the narrower cells, VASP's r²SCAN+rVV10 gave the saddles' heights over their two ends within 0.008 eV of this program's on average (1.0% of their mean size), and 0.04 eV at worst."], "search": "The learned potential PET-MAD relaxed 64 starts, and then 32 changes to the lowest. One more had DFT's state on the clean face, held while the spectators settled. Some were set aside, as it broke up (1 start); two spectators came within bonding distance (1 start). Another learned potential relaxed the lowest again. DFT relaxed 6 of the proposed structures.", "reaction": "Ru(solid) + 7 CH4(g) → Ru(EtCp)* + 9.5 H2(g)", "its_energy_eV": {"covered": {"rev-vdW-DF2": 5.92, "r²SCAN+rVV10": 6.62, "optB88-vdW": 5.75, "RPBE": 7.95, "range": "2.20 eV, 34% of their mean size (0.87 eV without RPBE)", "signs": "agree"}, "clean": {"rev-vdW-DF2": 4.34, "r²SCAN+rVV10": 4.83, "optB88-vdW": 4.4, "RPBE": 6.8}}, "rise_from_the_clean_face_eV": {"rev-vdW-DF2": 1.59, "r²SCAN+rVV10": 1.79, "optB88-vdW": 1.35, "RPBE": 1.15, "range": "0.64 eV, 44% of their mean size (0.44 eV without RPBE)", "signs": "agree"}, "in_rev-vdW-DF2": {"bonded": "Ru to 2 Ru; Ru to a spectator's O (×2)", "bonded_on_the_clean_face": "Ru to 5 Ru; C to 1 Ru (×4)", "bonds_to_the_slab_Å": {"Ru1–Ru(s)": [2.74, 2.8]}, "own_bonds_Å": {"C2–C6": 1.53, "Ru1–C9": 2.22, "C6–C9": 1.5, "Ru1–C10": 2.21, "C9–C10": 1.44, "Ru1–C12": 2.17, "C10–C12": 1.43, "Ru1–C14": 2.18, "C12–C14": 1.44, "Ru1–C16": 2.19, "C9–C16": 1.45, "C14–C16": 1.43}, "bader_charge_e": 1.15, "bader_charges_e": {"Ru1": 0.93, "C2": 0.03, "C6": 0.07, "C9": -0.06, "C10": -0.09, "C12": -0.07, "C14": -0.1, "C16": -0.11}, "work_function_eV": {"the_layer_alone": 6.55, "with_it": 5.2}, "wavenumbers_cm-1": "33 50 88 96 118 140 172 214 222 265 350 372 401 433 564 576 610 762 810 830 868 891 900 923 973 1019 1027 1047 1050 1060 1192 1220 1243 1297 1339 1349 1374 1385 1408 1448 1450 1458 2907 2945 2952 3011 3034 3098 3110 3141 3152", "to_the_nearest_spectators_Å": ["Ru1–O(l) 1.96", "Ru1–O(l) 1.98", "H17–O(l) 2.27"], "structure_Å": "Ru1 0.00 0.00 1.56; C2 0.84 3.20 3.75; H3 1.18 2.86 4.74; H4 1.57 2.87 3.00; H5 0.84 4.30 3.75; C6 -0.56 2.68 3.43; H7 -1.27 2.99 4.21; H8 -0.94 3.13 2.49; C9 -0.66 1.19 3.31; C10 0.29 0.20 3.74; H11 1.29 0.42 4.13; C12 -0.20 -1.10 3.42; H13 0.32 -2.04 3.58; C14 -1.51 -0.94 2.82; H15 -2.15 -1.74 2.45; C16 -1.77 0.47 2.75; H17 -2.65 0.94 2.30; Ru(s) 1.86 -1.23 -0.14; Ru(s) 1.58 1.34 -0.24; O(l) 1.94 0.17 1.33; O(l) -1.02 -0.17 -0.13; O(l) -3.99 2.21 0.97"}, "notes": ["Ru(EtCp)* is bound differently on the clean face (Ru to 5 Ru; C to 1 Ru (×4)), so the two faces' values are of unlike states."], "doubts": ["Some of these results are doubtful; see the notes after them."], "notes_on_the_results": {"doubts": ["Ru(EtCp)* on the clean face has a ring that lies on the slab, and holds its Ru by only one carbon, so it's well on the way to splitting."]}, "run_times": ["a search for a fragment's layers with the learned potential PET-MAD (112 atoms): 3,385 s on 16 vCPUs (AMD EPYC).", "anneals by molecular dynamics, and relaxations with a learned potential, and not DFT (96 atoms): 122 s on one shared H100.", "relaxations with a learned potential, and not DFT, 2 runs (96 to 113 atoms): 2 s each on one shared H100.", "rev-vdW-DF2 relaxation of a slab in our DFT code, 11 runs (96 to 113 atoms): 98 to 974 s each on 16 vCPUs (AMD EPYC, Intel Xeon).", "rev-vdW-DF2 single point on a slab in our DFT code, with a search for lower electronic states, 4 runs (96 to 113 atoms): 75 to 879 s each on 16 vCPUs (AMD EPYC, Intel Xeon).", "a search for a fragment's poses with the learned potential PET-MAD (97 atoms): 764 s on 16 vCPUs (AMD EPYC).", "a search for a fragment's poses among spectators with the learned potential PET-MAD (113 atoms): 601 s on 16 vCPUs (Intel Xeon).", "a search for spectators' places around a held fragment with the learned potential PET-MAD (113 atoms): 306 s on 16 vCPUs (Intel Xeon).", "r²SCAN+rVV10 single point on a slab in our DFT code, with a search for lower electronic states, 2 runs (96 to 113 atoms): 404 to 558 s each on 16 vCPUs (AMD EPYC, Intel Xeon).", "optB88-vdW single point on a slab in our DFT code, with a search for lower electronic states, 2 runs (96 to 113 atoms): 75 to 129 s each on 16 vCPUs (AMD EPYC).", "RPBE single point on a slab in our DFT code, with a search for lower electronic states, 2 runs (96 to 113 atoms): 82 to 249 s each on 16 vCPUs (AMD EPYC, Intel Xeon).", "rev-vdW-DF2 force constants of an adsorbate by finite differences in our DFT code, 3 runs (113 atoms): 1,468 to 2,771 s each on 16 vCPUs (Intel Xeon)."]}